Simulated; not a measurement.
{"case": "Sb in place of Si at the interface of TiSi(001) on Si(111)", "method": "The results below are calculated by density functional theory, and not measured. Each follows the name of its functional. The learned potential PET-MAD relaxed 179 starting structures. From its lowest and displacements of the best, r²SCAN in our DFT code (PAW, 500 eV, Gaussian smearing of 0.1 eV) relaxed 19 to 0.02 eV/Å on a shifted 3×3 k-mesh, and gave the listed sites' values on 6×6. The slab has a dipole correction. Its two ends are held, at the distance that PET-MAD's relaxation or else the clean cell gave, unless r²SCAN's stress across it was over 0.3 GPa and so reset that. HSE06, also in our DFT code, ran on the whole cell at r²SCAN's structures. Its value is its difference from r²SCAN on 4×4, added to r²SCAN's. Taking that on 3×3 instead moves the energies and shifts that are given by up to 0.01 eV. For 3 of HSE06's sites our DFT code warned that a state with a gap or unpaired electrons might lie lower, which wasn't pursued. Band edges are the bulk crystal's in the same functional, placed in the cell by the potential at its atoms. For the lower density, only each region's lowest site, and any undistorted rival of a distorted one, were relaxed again by r²SCAN in a wider cell, with spin where they had it and values on 3×3. The meshes leave a change of under about 0.03 eV between the densities unresolved. A site has spin only where a moment is given. Nothing has spin–orbit coupling.", "check_against_measurements": "This method failed its check against measurements: r²SCAN missed 14 segregation and partition energies at silicides and germanides by 0.46 eV (root mean square), against 0.28 eV for guessing zero, though nearly all of those rest on one study each and about half weren't at equilibrium. Its shifts at the lowest site missed 22 measured changes in the effective barrier, mostly at unknown densities of dopant, by 0.26 eV, against 0.29 eV for guessing no change, and had the right sign for only 11 of the 15 that were 0.1 eV or more. No measurement tested the segregation energy from the semiconductor's interior, which site is lowest, the barriers themselves, or any value in HSE06 or at the lower density.", "numerical_checks": "In 24 cases at contacts, r²SCAN single points in VASP came within 0.08 eV of our DFT code's for one segregation energy each and any shift, and a finer k-mesh moved those by up to 0.04 eV. A longer search found no lower site for that energy but for a form of Se in Si that only a dense sheet can take. A slab thinner by a fifth moved four dopants' energies at one contact by up to 0.07 eV from the semiconductor's interior and 0.13 eV from the metal's.", "limits": "This is one ordered interface at 0 K, with one dopant atom in each cell. It has no steps, dislocations, vacancies, clusters or second phases, which can dominate a real sample, and nothing tests whether so much of the dopant would dissolve.", "interface": "Calculated figures here are r²SCAN's, unless another method is named. TiSi (FeB type, space group Pnma, with a = 6.51, b = 3.63 and c = 4.99 Å before straining) is laid with its (001) face on Si(111), and its [0 1 0] direction along the semiconductor's [1 0 −1]. The semiconductor has r²SCAN's own lattice, and the contact is strained to fit it, by +6.0% along that direction and +2.5% across it. That leaves it under a mean tension of 7.7 GPa, which a relaxed film lacks. That stress lowers a dopant's energy inside the contact by about 0.24 eV for each 5 Å³ that it adds, and does the opposite for one that shrinks the crystal. This orientation was picked because it fits a small cell, and needn't be the one in which a real film grows. The Si ends in a plane of 4 Si. The next plane has 2 Ti and 2 Si, and the one over it 2 Ti and 2 Si. The bonds from the semiconductor to the contact, up to 1.2 times the sum of the covalent radii, are 10 Si–Ti of 2.65 to 2.97 Å and 2 Si–Si of 2.34 Å. The slab has 29 Å of the semiconductor under 16 Å of the contact. The contact's far face is held on the strained crystal's sites, and is bare. Hydrogen closes every bond of the semiconductor's far face. The learned potential PET-MAD searched over where each crystal ends and how the two lie, with single atoms of Ti and Si added or removed, and r²SCAN relaxed 4 of its lowest structures. The lowest of those was taken. Short anneals with that potential then found no lower arrangement of the same atoms. The search may have missed a lower structure, and kept only abrupt ones, so any mixing or further reaction of the two crystals is left out. The structure wasn't compared with a measured one.", "definitions": "The segregation energy is that of the cell with Sb on the lowest site found at the interface, less that with it on the lowest found in one side's interior, both in place of Si. It is negative where the dopant prefers the interface, which reaches from about 4.4 Å under the boundary to 3.8 Å over it. The boundary is the height at which Si, below, meets TiSi. The energies in sites count from that lowest site at the interface. Every cell is neutral and has one dopant, so in an interior too the dopants form a sheet. Its carriers can pass to the other side, 1 to 2 nm away, so that reference isn't a bulk crystal's at a set Fermi level. The shift is the doped cell's barrier for electrons less the clean cell's, from the electrostatic potential at the deep atoms of each side, so that it includes any band bending in the first 1 to 2 nm. The barrier for holes changes by as much the other way. A barrier lies between the Fermi level and a band edge of bulk Si, and is negative where the Fermi level is in that band. Sb was also tried in place of Ti or as an interstitial, with DFT only where the potential put that near the lowest. Sites that replace different atoms are compared at the chemical potentials that the crystals Si and TiSi set.", "warnings": ["In r²SCAN the fit leaves TiSi under a mean tension of 7.7 GPa, which can move a misfitting dopant's energy there by tenths of an eV from a relaxed film's.", "Some of these results are doubtful; see the notes after them."], "dopant_density_in_1e14_per_cm2": 1.95, "segregation_energy_eV": {"from the interior of Si": {"r2SCAN": -0.96, "HSE06": -1.01}, "from the interior of TiSi": {"r2SCAN": -1.05, "HSE06": -1.06}}, "electron_barrier_shift_eV": {"r2SCAN": -0.23, "HSE06": -0.32}, "lowest_site_at_the_interface": {"relaxed_in": "r2SCAN", "place": "the first atomic layer of Si", "sort": "in place of Si", "height_over_the_boundary_A": -0.8, "neighbours": "3 Si at 2.57 to 2.63 Å and 2 Ti at 2.82 to 3.07 Å", "replaces_atom": 76}, "partition_energy_eV": {"inside TiSi less inside Si": {"r2SCAN": 0.09, "HSE06": 0.05}}, "barriers_eV": {"r2SCAN": {"clean": {"for electrons": 0.24, "for holes": 0.53}, "doped": {"for electrons": 0.01, "for holes": 0.76}}, "HSE06": {"clean": {"for electrons": 0.35, "for holes": 0.8}, "doped": {"for electrons": 0.03, "for holes": 1.12}}}, "at_a_lower_density_in_r2SCAN": {"dopant_density_in_1e14_per_cm2": 0.49, "segregation_energy_eV": {"from the interior of Si": -0.95, "from the interior of TiSi": -1.12}, "electron_barrier_shift_eV": -0.09, "neighbours_at_the_interface": "3 Si at 2.58 to 2.64 Å and 2 Ti at 2.81 to 3.08 Å"}, "sites": [{"relaxed_in": "r2SCAN", "place": "the interior of Si", "sort": "in place of Si", "height_over_the_boundary_A": -14.4, "neighbours": "4 Si at 2.55 to 2.58 Å", "replaces_atom": 36, "counts_as_the_interface": false, "energy_eV": {"r2SCAN": 0.96, "HSE06": 1.01}, "raises_the_upper_ends_levels_against_the_lowers_by_eV": {"r2SCAN": 0.29}}, {"relaxed_in": "r2SCAN", "place": "the sixth atomic layer of Si", "sort": "in place of Si", "height_over_the_boundary_A": -8.1, "neighbours": "4 Si at 2.55 to 2.57 Å", "replaces_atom": 40, "counts_as_the_interface": false, "energy_eV": {"r2SCAN": 0.91}, "raises_the_upper_ends_levels_against_the_lowers_by_eV": {"r2SCAN": 0.24}}, {"relaxed_in": "r2SCAN", "place": "the third atomic layer of Si", "sort": "in place of Si", "height_over_the_boundary_A": -4.0, "neighbours": "4 Si at 2.54 to 2.61 Å", "replaces_atom": 74, "counts_as_the_interface": true, "energy_eV": {"r2SCAN": 0.7, "HSE06": 0.73}, "electron_barrier_shift_eV": {"r2SCAN": -0.25, "HSE06": -0.34}}, {"relaxed_in": "r2SCAN", "place": "the second atomic layer of Si", "sort": "in place of Si", "height_over_the_boundary_A": -1.9, "neighbours": "4 Si at 2.55 to 2.59 Å", "replaces_atom": 75, "counts_as_the_interface": true, "energy_eV": {"r2SCAN": 0.39}, "electron_barrier_shift_eV": {"r2SCAN": -0.24}}, {"relaxed_in": "r2SCAN", "place": "the first atomic layer of Si", "sort": "in place of Si", "height_over_the_boundary_A": -0.8, "neighbours": "3 Si at 2.57 to 2.63 Å and 2 Ti at 2.82 to 3.07 Å", "replaces_atom": 76, "counts_as_the_interface": true, "energy_eV": {"r2SCAN": 0.0, "HSE06": 0.0}, "electron_barrier_shift_eV": {"r2SCAN": -0.23, "HSE06": -0.32}}, {"relaxed_in": "r2SCAN", "place": "the first atomic layer of TiSi", "sort": "in place of Si", "height_over_the_boundary_A": 1.0, "neighbours": "1 Si at 2.56 Å and 5 Ti at 2.67 to 2.86 Å", "replaces_atom": 90, "counts_as_the_interface": true, "energy_eV": {"r2SCAN": 0.26}, "electron_barrier_shift_eV": {"r2SCAN": -0.1}}, {"relaxed_in": "r2SCAN", "place": "the second atomic layer of TiSi", "sort": "in place of Si", "height_over_the_boundary_A": 1.6, "neighbours": "2 Si at 2.73 to 2.74 Å and 6 Ti at 2.75 to 2.97 Å", "replaces_atom": 91, "counts_as_the_interface": true, "energy_eV": {"r2SCAN": 0.6}, "electron_barrier_shift_eV": {"r2SCAN": -0.09}}, {"relaxed_in": "r2SCAN", "place": "the interior of TiSi", "sort": "in place of Si", "height_over_the_boundary_A": 9.1, "neighbours": "7 Ti at 2.65 to 2.90 Å and 2 Si at 2.67 Å", "replaces_atom": 110, "counts_as_the_interface": false, "energy_eV": {"r2SCAN": 1.05, "HSE06": 1.06}}], "change_in_an_electrons_potential_energy": {"about": "In r²SCAN, with the dopant on that lowest site: the median over the other atoms in slices of 4 Å, against the deep atoms of Si.", "height_over_the_boundary_A": [-30, -27, -22, -18, -14, -10, -5, -1, 2, 6, 10, 14, 17], "eV": [0.0, 0.0, 0.0, -0.01, -0.01, -0.03, -0.07, -0.02, 0.19, 0.21, 0.23, 0.23, 0.23]}, "structures": {"about": "Cartesian positions in Å, both relaxed in r²SCAN. The doped one has the lowest site at the interface, and began from PET-MAD's relaxed structure. Atoms count from 1.", "cell": [[7.6993, 0.0, 0.0], [-3.8496, 6.6678, 0.0], [0.0, 0.0, 61.125]], "boundary_z": 38.04, "held_atoms": [1, 2, 8, 9, 15, 16, 22, 23, 29, 30, 31, 32, 119, 120, 121, 122, 137, 138, 139, 140], "clean": ["Si -1.911 3.332 7.995", "Si 0.014 4.444 8.755", "Si 0.013 4.444 11.110", "Si 1.937 5.555 11.896", "Si 1.936 5.555 14.253", "Si -3.839 6.666 15.039", "Si -3.840 6.666 17.397", "Si -3.835 6.666 7.995", "Si 1.939 1.110 8.755", "Si 1.938 1.110 11.110", "Si 3.862 2.221 11.897", "Si 3.861 2.221 14.253", "Si -1.914 3.333 15.040", "Si -1.915 3.333 17.397", "Si 1.939 3.333 7.995", "Si 3.864 4.444 8.755", "Si 3.862 4.443 11.110", "Si -1.913 5.555 11.896", "Si -1.914 5.555 14.253", "Si 0.011 6.666 15.040", "Si 0.010 6.666 17.397", "Si 0.014 6.666 7.995", "Si 5.788 1.110 8.754", "Si 5.787 1.110 11.109", "Si 0.012 2.221 11.896", "Si 0.011 2.221 14.253", "Si 1.935 3.333 15.039", "Si 1.934 3.333 17.397", "H -1.911 3.333 6.500", "H -3.835 6.666 6.500", "H 1.939 3.333 6.500", "H 0.014 6.666 6.500", "Si 1.934 1.110 18.183", "Si 1.933 1.110 20.540", "Si 3.857 2.221 21.327", "Si 3.856 2.220 23.685", "Si -1.919 3.334 24.468", "Si -1.919 3.334 26.824", "Si 0.005 4.440 27.617", "Si 0.004 4.436 29.976", "Si 1.928 5.563 30.738", "Si 0.009 4.444 18.184", "Si 0.008 4.444 20.542", "Si 1.932 5.556 21.327", "Si 1.931 5.556 23.684", "Si -3.844 6.666 24.474", "Si -3.844 6.665 26.832", "Si 1.929 1.114 27.612", "Si 1.929 1.118 29.968", "Si 3.854 2.213 30.777", "Si 5.783 1.110 18.183", "Si 5.782 1.110 20.540", "Si 0.007 2.221 21.327", "Si 0.006 2.220 23.685", "Si 1.931 3.334 24.468", "Si 1.930 3.334 26.824", "Si 3.854 4.440 27.617", "Si 3.854 4.436 29.976", "Si -1.921 5.563 30.738", "Si 3.859 4.444 18.184", "Si 3.858 4.444 20.541", "Si -1.917 5.556 21.327", "Si -1.918 5.556 23.684", "Si 0.006 6.666 24.474", "Si 0.005 6.665 26.832", "Si 5.779 1.114 27.612", "Si 5.779 1.118 29.968", "Si 0.004 2.213 30.777", "Si 1.928 5.552 33.089", "Si 3.853 6.650 33.889", "Si 3.854 6.508 36.248", "Si 1.929 1.112 36.905", "Si 3.853 2.230 33.144", "Si -1.921 3.356 33.908", "Si -1.919 3.413 36.254", "Si 0.005 4.318 37.330", "Si -1.921 5.552 33.089", "Si 0.003 6.650 33.889", "Si 0.005 6.508 36.248", "Si 5.778 1.112 36.905", "Si 0.004 2.230 33.144", "Si 1.928 3.356 33.908", "Si 1.931 3.412 36.254", "Si 3.854 4.318 37.329", "Ti 3.850 0.191 38.874", "Ti 1.938 0.978 41.368", "Ti 1.942 4.368 42.406", "Ti 3.853 3.527 39.925", "Si 0.012 5.848 41.343", "Si 1.928 2.022 39.066", "Si 1.931 5.351 39.881", "Si 3.861 2.545 42.335", "Ti 3.857 0.167 43.737", "Si 1.935 2.013 43.801", "Ti 0.000 0.191 38.874", "Ti 5.788 0.978 41.368", "Ti -1.908 4.368 42.406", "Ti 0.004 3.527 39.925", "Si 3.862 5.848 41.343", "Si 5.778 2.022 39.066", "Si -1.918 5.351 39.881", "Si 0.011 2.545 42.335", "Ti 0.007 0.167 43.737", "Si 5.784 2.013 43.801", "Ti 1.942 1.039 46.177", "Ti 1.941 4.378 47.307", "Ti 3.857 3.505 44.856", "Si 0.013 5.871 46.235", "Si 1.935 5.334 44.803", "Si 3.862 2.540 47.241", "Ti 3.855 0.166 48.613", "Ti 1.939 1.039 51.080", "Ti 1.932 4.351 52.161", "Ti 3.854 3.508 49.744", "Si 0.008 5.880 51.119", "Si 1.933 2.002 48.684", "Si 1.932 5.345 49.681", "Si 3.856 2.541 52.131", "Ti 3.848 0.161 53.492", "Ti 3.848 3.495 54.625", "Si 1.923 2.001 53.554", "Si 1.923 5.335 54.562", "Ti 5.791 1.040 46.176", "Ti -1.909 4.378 47.307", "Ti 0.008 3.505 44.856", "Si 3.863 5.871 46.235", "Si -1.915 5.334 44.803", "Si 0.012 2.540 47.241", "Ti 0.005 0.166 48.613", "Ti 5.789 1.039 51.080", "Ti -1.917 4.351 52.161", "Ti 0.005 3.508 49.744", "Si 3.858 5.880 51.119", "Si 5.782 2.002 48.684", "Si -1.917 5.345 49.681", "Si 0.007 2.541 52.131", "Ti -0.002 0.161 53.492", "Ti -0.002 3.495 54.625", "Si 5.773 2.001 53.554", "Si -1.926 5.335 54.562"], "doped": ["Si -1.911 3.332 7.889", "Si 0.014 4.444 8.649", "Si 0.014 4.443 11.003", "Si 1.938 5.554 11.790", "Si 1.938 5.553 14.146", "Si -3.837 6.665 14.932", "Si -3.838 6.664 17.289", "Si -3.835 6.666 7.889", "Si 1.939 1.110 8.649", "Si 1.939 1.109 11.003", "Si 3.863 2.220 11.789", "Si 3.863 2.219 14.146", "Si -1.913 3.331 14.931", "Si -1.913 3.330 17.288", "Si 1.939 3.333 7.889", "Si 3.864 4.444 8.649", "Si 3.864 4.443 11.003", "Si -1.911 5.554 11.790", "Si -1.912 5.553 14.146", "Si 0.012 6.665 14.932", "Si 0.012 6.664 17.289", "Si 0.014 6.666 7.889", "Si 5.788 1.110 8.648", "Si 5.788 1.109 11.003", "Si 0.013 2.220 11.790", "Si 0.013 2.219 14.146", "Si 1.937 3.331 14.931", "Si 1.937 3.330 17.288", "H -1.911 3.333 6.394", "H -3.835 6.666 6.394", "H 1.939 3.333 6.394", "H 0.014 6.666 6.394", "Si 1.936 1.108 18.074", "Si 1.935 1.108 20.432", "Si 3.859 2.219 21.219", "Si 3.858 2.218 23.577", "Si -1.917 3.331 24.359", "Si -1.917 3.331 26.717", "Si 0.006 4.438 27.512", "Si 0.005 4.434 29.875", "Si 1.930 5.561 30.639", "Si 0.011 4.442 18.073", "Si 0.010 4.441 20.430", "Si 1.934 5.553 21.216", "Si 1.932 5.553 23.572", "Si -3.842 6.663 24.355", "Si -3.843 6.661 26.711", "Si 1.927 1.108 27.496", "Si 1.923 1.109 29.849", "Si 3.854 2.207 30.627", "Si 5.785 1.108 18.074", "Si 5.784 1.108 20.432", "Si 0.009 2.219 21.217", "Si 0.008 2.219 23.574", "Si 1.932 3.332 24.360", "Si 1.930 3.331 26.717", "Si 3.856 4.441 27.503", "Si 3.854 4.439 29.862", "Si -1.923 5.561 30.639", "Si 3.861 4.441 18.075", "Si 3.860 4.441 20.432", "Si -1.915 5.553 21.216", "Si -1.916 5.553 23.572", "Si 0.008 6.662 24.363", "Si 0.007 6.661 26.722", "Si 5.784 1.108 27.496", "Si 5.786 1.109 29.850", "Si 0.004 2.209 30.669", "Si 1.934 5.557 32.995", "Si 3.851 6.648 33.824", "Si 3.854 6.499 36.188", "Si 1.909 1.098 36.903", "Si 3.852 2.215 32.980", "Si -1.937 3.340 33.764", "Si -2.075 3.317 36.094", "Sb 0.003 4.291 37.245", "Si -1.930 5.556 32.995", "Si 0.001 6.656 33.777", "Si 0.004 6.670 36.136", "Si 5.796 1.097 36.904", "Si 0.003 2.213 33.039", "Si 1.940 3.341 33.764", "Si 2.082 3.316 36.094", "Si 3.852 4.320 37.298", "Ti 3.848 0.223 38.886", "Ti 1.935 0.983 41.360", "Ti 1.937 4.374 42.409", "Ti 3.847 3.543 39.898", "Si 0.010 5.859 41.349", "Si 1.925 2.027 39.072", "Si 1.926 5.363 39.906", "Si 3.858 2.551 42.329", "Ti 3.851 0.172 43.737", "Si 1.933 2.015 43.801", "Ti -0.008 0.183 38.870", "Ti 5.791 0.984 41.359", "Ti -1.908 4.373 42.409", "Ti -0.001 3.514 39.955", "Si 3.860 5.853 41.349", "Si 5.770 2.031 39.072", "Si -1.923 5.365 39.905", "Si 0.009 2.542 42.353", "Ti 0.002 0.171 43.739", "Si 5.777 2.015 43.801", "Ti 1.937 1.044 46.176", "Ti 1.937 4.378 47.308", "Ti 3.851 3.507 44.856", "Si 0.009 5.873 46.239", "Si 1.929 5.338 44.804", "Si 3.858 2.541 47.242", "Ti 3.851 0.167 48.615", "Ti 1.937 1.039 51.081", "Ti 1.931 4.350 52.161", "Ti 3.851 3.509 49.746", "Si 0.006 5.880 51.120", "Si 1.929 2.002 48.685", "Si 1.929 5.346 49.681", "Si 3.855 2.541 52.132", "Ti 3.848 0.161 53.492", "Ti 3.848 3.495 54.625", "Si 1.923 2.001 53.555", "Si 1.923 5.335 54.562", "Ti 5.788 1.044 46.176", "Ti -1.912 4.378 47.308", "Ti 0.002 3.505 44.861", "Si 3.859 5.872 46.238", "Si -1.920 5.338 44.804", "Si 0.008 2.541 47.245", "Ti 0.002 0.168 48.615", "Ti 5.787 1.039 51.081", "Ti -1.919 4.350 52.161", "Ti 0.002 3.508 49.746", "Si 3.856 5.880 51.120", "Si 5.778 2.002 48.685", "Si -1.920 5.346 49.681", "Si 0.006 2.541 52.132", "Ti -0.002 0.161 53.492", "Ti -0.002 3.495 54.625", "Si 5.773 2.001 53.555", "Si -1.926 5.335 54.562"]}, "notes_on_the_results": {"warnings": ["In r²SCAN the Fermi level of the doped cell lies at or past a band edge of Si. Carriers then limit the shift, which depends on the method's gap and the slab's thickness.", "In HSE06 the Fermi level of the doped cell lies at or past a band edge of Si. Carriers then limit the shift, which depends on the method's gap and the slab's thickness."]}, "run_times": ["r²SCAN relaxation in our DFT code, 20 runs (140 atoms): 146 to 388 s each on 16 vCPUs (AMD EPYC).", "search of the dopant's sites with the learned potential PET-MAD (140 atoms): 472 s on 16 vCPUs (AMD EPYC).", "r²SCAN single point in our DFT code, 22 runs (140 atoms): 71 to 674 s each on 16 vCPUs (AMD EPYC).", "HSE06 single point in our DFT code, 10 runs (140 atoms): 190 to 418 s each on 32 vCPUs (AMD EPYC).", "r²SCAN relaxation in our DFT code, 4 runs (560 atoms): 638 to 1,858 s each on 60 vCPUs (Intel Xeon).", "r²SCAN single point in our DFT code, 4 runs (560 atoms): 340 to 1,498 s each on 60 vCPUs (AMD EPYC, Intel Xeon).", "run in our DFT code that needed a larger machine, 2 runs (560 atoms): 1,022 to 1,390 s each on 60 vCPUs (Intel Xeon).", "r²SCAN band edges of a bulk crystal in our DFT code, 2 runs (2 atoms): 5 s each on 16 vCPUs (AMD EPYC).", "HSE06 band edges of a bulk crystal in our DFT code (2 atoms): 7 s on 16 vCPUs (AMD EPYC)."]}